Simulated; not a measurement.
{"formula": "LiAg2SbSe4", "space_group": "I-4", "property": "relaxed structure and formation energy", "method": {"name": "r²SCAN+rVV10", "program": "dft"}, "notes": ["A learned potential took the relaxation's first steps, and DFT finished it. No distortion of lower symmetry was looked for, except any that an order of spins or orbitals brings, so the crystal may be unstable against one.", "The values with spin–orbit coupling rest on a further run, with no atom moved. All the others leave it out.", "The hull is built from a list of measured and predicted phases of these elements, in the same method. Most of those were relaxed by a learned potential and then loosely by DFT, which in a few left the potential's cell as it was.", "In our tests the cohesive energies of 22 transition metals missed by 0.4 eV per atom on average, and a compound carries its elements' errors in proportion.", "A label such as Ag1 counts that element's sites, in the structure's order.", "The formation energy is relative to bcc Li, fcc Ag, rhombohedral Sb and trigonal Se.", "Our list of phases has no other structure of this formula, so none was compared.", "r²SCAN+rVV10 puts Cu's and Ag's filled d levels too high, so such a compound's gap is typically 0.6 to 1.1 eV too narrow, and can close."], "caution": "Some of these results are doubtful; see the notes after them.", "structure": {"cell": {"a": 6.005, "c": 11.605}, "sites": [["Li", "2a", 0, 0, 0], ["Ag", "2b", 0, 0, 0.5], ["Ag", "2c", 0, 0.5, 0.25], ["Sb", "2d", 0, 0.5, 0.75], ["Se", "8g", 0.2319, 0.2522, 0.8771]], "relaxed_in": "r²SCAN+rVV10", "before_relaxation": {"source": "a calculated one from the Alexandria database", "space_group": "I-4", "cell": {"a": 6.094, "c": 11.829}, "sites": [["Li", "2a", 0, 0, 0], ["Ag", "2b", 0, 0, 0.5], ["Ag", "2c", 0, 0.5, 0.25], ["Sb", "2d", 0, 0.5, 0.75], ["Se", "8g", 0.2339, 0.2532, 0.8767]]}}, "values": {"formation_energy_eV_per_atom": -0.372, "energy_above_hull_meV_per_atom": 41, "cohesive_energy_eV_per_atom": 3.07, "band_gap_eV": 0.59, "gap_is_direct": true, "least_direct_gap_eV": 0.59, "density_g_per_cm3": 5.24, "volume_Å3_per_atom": 26.16, "magnetic_order": "none", "formation_energy_with_spin_orbit_eV_per_atom": -0.369, "band_gap_with_spin_orbit_eV": 0.55, "least_direct_gap_with_spin_orbit_eV": 0.55, "dimensions_of_bonding": 3, "is_polar": false, "nearest_neighbours_Å": {"Li–Se": 2.5, "Sb–Se": 2.52, "Ag–Se": 2.62}, "neighbours": {"Li": "4 Se at 2.50 Å [LiSe₄ tetrahedron]", "Ag1": "4 Se at 2.62 Å [AgSe₄ tetrahedron, angles 107 to 114°]", "Ag2": "4 Se at 2.66 Å [AgSe₄ tetrahedron]", "Sb": "4 Se at 2.52 Å [SbSe₄ tetrahedron]", "Se": "1 Li at 2.50 Å, 1 Sb at 2.52 Å and 2 Ag at 2.62 and 2.66 Å"}, "lowest_mixture_of_other_formulas": [{"formula": "LiSbSe2", "space_group": "C2/c", "share_of_atoms": 0.5, "formation_energy_eV_per_atom": -0.719, "structure_is_by_analogy": true}, {"formula": "AgSe2", "space_group": "Pa-3", "share_of_atoms": 0.25, "formation_energy_eV_per_atom": -0.088, "structure_is_by_analogy": true}, {"formula": "Ag2Se", "space_group": "P2_12_12_1", "share_of_atoms": 0.25, "formation_energy_eV_per_atom": -0.125, "structure_is_from": "the Materials Project"}], "energy_above_that_mixture_meV_per_atom": 41}, "notes_on_the_results": {"notes": ["With a gap as narrow as this crystal's, r²SCAN+rVV10 can put the wrong valley lowest, as it does in Ge.", "Through its 4 Se, Li shares corners with 8 Ag and 4 Sb. Through its 4 Se, each Ag shares corners with 4 Li, 4 Ag (Ag–Se–Ag 105°) and 4 Sb. Through its 4 Se, Sb shares corners with 4 Li and 8 Ag.", "No moments survive from a start with parallel spins.", "The band gap is direct, at Γ."], "on_the_method": {"known_error": "On compounds with a large volume per atom in our tests, it missed measured formation enthalpies by 0.06 eV per atom and volumes by 1.7% on average. Its competing phases and elements may have used any of our builds. Put on one zero, their energies agreed within 0.13 meV per atom in nine of ten, but about one magnetic run in fifty ended in another state."}}, "run_times": {"relaxation_and_ground_state": ["The learned potential PET-MAD, first guess at the structure, which DFT may not use (8 atoms): 14 s on 4 vCPUs (Intel Xeon).", "r²SCAN+rVV10 single point, 4 runs (8 atoms): from 10 s (4×4×4 k-mesh) to 22 s (6×6×6 k-mesh) on 4 vCPUs (Intel Xeon), summing to 73 s.", "r²SCAN+rVV10 relaxation (8 atoms, 5×5×5 k-mesh, 5 steps): 9 s on 16 vCPUs (Intel Xeon).", "r²SCAN+rVV10 single point with band energies (8 atoms, 5×5×5 k-mesh, bands at 97 k-points): 16 s on 16 vCPUs (Intel Xeon).", "r²SCAN+rVV10 single point with band energies (8 atoms, 5×5×5 k-mesh, bands at 3 k-points): 13 s on 4 vCPUs (Intel Xeon).", "r²SCAN+rVV10+SOC single point with band energies (8 atoms, 4×4×4 k-mesh, bands at 9 k-points): 15 s on 16 vCPUs (Intel Xeon).", "Together these used 17 vCPU-minutes."]}}